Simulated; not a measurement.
{"formula": "Cu2GaAlO4", "space_group": "P-3m1", "property": "Seebeck coefficient against doping and temperature", "of": {"carriers": "holes"}, "method": {"name": "Boltzmann equation at a constant relaxation time, on HSE06's bands with spin–orbit coupling, as our own script fitted them to its levels and r²SCAN's", "program": "The DFT code and BoltzTraP2 26.3.1", "known_error": "In our only tests with gaps over 1 eV in r²SCAN, on three oxides and TiCoSb, whose gaps reach 2.2 eV, it fell short of all 14 measured coefficients, typically by a third. Our checks add no k-points between the lines that a note describes, so a value can occasionally be off by several times what they show, above all where many bands cross near an edge, as in a supercell."}, "notes": ["Each mass is that of one parabolic band with as many holes and the same conductivity or Seebeck coefficient.", "The values without an axis are for grains of all orientations side by side.", "While one sign of carrier conducts, the coefficient depends on how the relaxation time changes with energy, and not on its length. The second set of values has scattering in proportion to the density of states, which in doped crystals missed measurements by more, nearly always falling short, and sometimes had the wrong sign.", "Doping only moves the Fermi level in the static crystal's bands, which is crude at 10²¹ per cm³. Phonon drag and polarons are left out, and whether the crystal can be so doped or so heated isn't calculated.", "The remaining notes are on the crystal's structure and ground state.", "r²SCAN binds monovalent Cu in oxides too weakly against divalent Cu and the metal, by about 0.1 eV for each Cu atom in our test against measurement. So it makes Cu₂O unstable against CuO and Cu, though the real one is stable.", "r²SCAN puts Cu's and Ag's filled d levels too high, so such a compound's gap is typically 0.8 to 1.5 eV too narrow, and can close."], "caution": "Some of these results are doubtful; see the notes after them.", "values": {"net_doping_per_cm3": [1e+18, 1e+19, 1e+20, 1e+21], "seebeck_coefficient_microvolt_per_K": {"300 K": [826, 627, 429, 229], "600 K": [872, 674, 475, 274], "900 K": [894, 695, 497, 296]}, "seebeck_coefficient_with_scattering_by_density_of_states_microvolt_per_K": {"300 K": [831, 633, 434, 236], "600 K": [895, 697, 498, 298], "900 K": [933, 734, 536, 336]}, "seebeck_coefficient_by_axis_microvolt_per_K": {"a": {"300 K": [828, 630, 431, 231], "600 K": [875, 676, 478, 276], "900 K": [896, 698, 499, 298]}, "c": {"300 K": [807, 609, 410, 211], "600 K": [852, 653, 454, 254], "900 K": [869, 670, 472, 271]}}, "conductivity_over_relaxation_time_1e18_per_ohm_m_s": {"300 K": [0.0084, 0.084, 0.85, 9.2], "600 K": [0.011, 0.11, 1.1, 11], "900 K": [0.012, 0.12, 1.2, 12]}, "conductivity_over_relaxation_time_by_axis_1e18_per_ohm_m_s": {"a": {"300 K": [0.011, 0.11, 1.1, 12], "600 K": [0.015, 0.15, 1.5, 15], "900 K": [0.016, 0.16, 1.6, 17]}, "c": {"300 K": [0.0029, 0.029, 0.29, 3.0], "600 K": [0.0031, 0.031, 0.31, 3.2], "900 K": [0.0031, 0.031, 0.31, 3.1]}}, "fermi_level_below_the_valence_band_top_eV": {"300 K": [-0.19, -0.13, -0.07, 0.0], "600 K": [-0.41, -0.29, -0.17, -0.04], "900 K": [-0.64, -0.46, -0.28, -0.09]}, "conductivity_mass_in_electron_masses": {"300 K": [3.3, 3.3, 3.3, 3.1], "600 K": [2.6, 2.6, 2.6, 2.5], "900 K": [2.4, 2.3, 2.3, 2.3]}, "seebeck_mass_in_electron_masses": {"300 K": [13, 13, 13, 12], "600 K": [9.4, 9.4, 9.4, 8.9], "900 K": [7.4, 7.4, 7.4, 7.1]}, "highest_power_factor_over_relaxation_time_1e10_W_per_m_K2_s": {"300 K": 48, "600 K": 84, "900 K": 110}, "doping_at_that_power_factor_per_cm3": {"300 K": 1e+21, "600 K": 1e+21, "900 K": 1e+21}, "seebeck_coefficient_at_that_power_factor_microvolt_per_K": {"300 K": 229, "600 K": 274, "900 K": 296}, "gap_of_these_bands_eV": 2.88}, "structure": {"cell": {"a": 2.905, "c": 11.375}, "sites": [["Cu", "2d", "1/3", "2/3", 0.2534], ["Ga", "1a", 0, 0, 0], ["Al", "1b", 0, 0, 0.5], ["O", "2d", "1/3", "2/3", 0.0905], ["O", "2d", "1/3", "2/3", 0.4167]], "relaxed_in": "r²SCAN", "starting_structure": "a calculated one from the Open Quantum Materials Database"}, "ground_state": {"method": "r²SCAN", "program": "dft", "energy_above_hull_meV_per_atom": 10, "magnetic_order": "none"}, "notes_on_the_results": {"notes": ["The bands are r²SCAN's, corrected by a fit to HSE06's own levels at 50 k-points. Near the edges the fit misses a point that is left out of it by about 2 meV, on average.", "The bands have a gap of 2.88 eV, against a gap of 1.71 eV in r²SCAN with spin–orbit coupling.", "Within 0.3 eV of their top, the valence bands have maxima at H (2 valleys, shared by 2 bands). Valleys with a barrier of under 15 meV between them count as one. Where two bands cross, the interpolation can make the crossing look like a valley.", "The sums count the calculated bands' states within 1.2 eV of the band edges, with BoltzTraP2's limit on the Fermi function's argument (fd._FD_XMAX) set to 60. For the second set, our script finds the mean squared velocity at each energy in bins of 0.005 meV, on up to eight randomly shifted k-meshes.", "BoltzTraP2 interpolated the bands from 574 k-points that symmetry leaves distinct, and misses further points near the edges by about 1 meV. The crystal's lattice planes lie up to 11.4 Å apart, so each k-point near a band edge was put on a line of 16 across the zone, at right angles to those planes. As a check, the sums were repeated with lines of half as many, and with a Fourier series that is smoother from one line to the next, each time with other random shifts. That changes the given tables of Seebeck coefficients and conductivities by 3% or less, with a coefficient's size taken as at least 86 μV/K and at most 500.", "The highest power factor is sought among the dopings of 10¹⁷ to 10²¹ per cm³ that give the coefficient the carriers' own sign, and leave the Fermi level within 0.5 eV of the gap. At 300, 600 and 900 K it is still rising at one of those limits."]}, "run_times": {"this_property": ["r²SCAN+SOC single point with band energies, 5 runs (8 atoms, 128 k-points): from 10 s (bands at 100 k-points) to 14 s (bands at 161 k-points) on 16 vCPUs, summing to 58 s.", "r²SCAN+SOC single point with band energies, 2 runs (8 atoms, 128 k-points): 13 s (bands at 14 k-points) and 15 s (bands at 32 k-points) on 4 vCPUs (AMD EPYC).", "Gaussian-process model of a hybrid's correction to the bands, 3 runs: 1 s each on 4 vCPUs (AMD EPYC), summing to 3 s.", "HSE06+SOC single point with band energies, 2 runs (8 atoms, 72 k-points, light settings): 46 s (bands at 16 k-points) and 48 s (bands at 20 k-points) on 16 vCPUs (AMD EPYC).", "BoltzTraP2, band interpolation and Boltzmann transport, 3 runs (8 atoms, 4 bands): from 13 s (306 irreducible k-points) to 20 s (574 irreducible k-points) on 4 vCPUs (AMD EPYC), summing to 48 s.", "BoltzTraP2, band interpolation and search for valleys (8 atoms, 4 bands, 258 irreducible k-points): 3 s on 4 vCPUs (AMD EPYC).", "Together these used 46 vCPU-minutes."]}}